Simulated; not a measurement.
{"formula": "CrPd3", "space_group": "Pm-3m", "property": "magnetic moments under pressure", "method": {"name": "r²SCAN, from cells of slightly less and more volume with the shape and atoms relaxed, at 0 K", "program": "dft", "known_error": "In our tests of r²SCAN on three strongly magnetic metals, the net moment's fall with pressure was within 12% of the measured one in two of them, but three times too small in YFe₂, and in 29 crystals whose d ln m/d ln V was 1 or more, another meta-GGA found no magnetic order in half, and typically differed by a factor of two in the rest."}, "notes": ["The remaining notes are on the crystal's structure and ground state.", "r²SCAN can give a metal moments that are too large, or that the real one lacks, and can choose the wrong order."], "structure": {"cell": {"a": 3.892}, "sites": [["Cr", "1a", 0, 0, 0], ["Pd", "3c", 0, 0.5, 0.5]], "relaxed_in": "r²SCAN", "starting_structure": "a calculated one from the Materials Project"}, "values": {"log_moment_slope_with_log_volume": 0.55, "hydrostatic_bulk_modulus_GPa": 169}, "ground_state": {"method": "r²SCAN", "program": "dft", "energy_above_hull_meV_per_atom": 0, "magnetic_order": "antiferromagnetic"}, "notes_on_the_results": {"notes": ["With 2% less and more volume (steps of 0.02 in ln V), and the shape and atoms relaxed, in the same magnetic order, the pressure changes by +3.55 and −3.20 GPa, which is a bulk modulus of 169 GPa.", "The integral of the spin density's size, which is 0.99 μB per atom, changes by −1.12% when squeezed and by +1.08% when stretched, so d ln m/d ln V is 0.55."]}, "run_times": {"this_property": ["r²SCAN relaxation in a fixed cell, 3 runs (8 atoms, 9×9×9 k-mesh, spin-polarised, 1 step): 6 to 7 s each on 16 vCPUs (AMD EPYC), summing to 19 s."]}}